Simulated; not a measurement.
{"formula": "Y3ScAu2", "space_group": "Pmc2_1", "property": "relaxed structure and formation energy", "method": {"name": "r²SCAN", "program": "our DFT code", "known_error": "On alloys and other crystals with few anions or none in our tests, it missed measured formation enthalpies by 0.05 eV per atom and volumes by 1.5% on average. Its competing phases and elements may have used any of our builds. Put on one zero, their energies agreed within 0.13 meV per atom in nine of ten, but about one magnetic run in fifty ended in another state."}, "notes": ["A learned potential took the relaxation's first steps, and DFT finished it. No distortion of lower symmetry was looked for, except any that an order of spins or orbitals brings, so the crystal may be unstable against one.", "The values with spin–orbit coupling rest on a further run, with no atom moved. All the others leave it out. In our tests on six compounds, our DFT code and VASP differed by 0.01 eV per atom on average in the coupling's effect on the formation energy.", "The hull is built from a list of measured and predicted phases of these elements, in the same method. Most of those were relaxed by a learned potential and then loosely by DFT, which in a few left the potential's cell as it was.", "In our tests the cohesive energies of 22 transition metals missed by 0.4 eV per atom on average, and a compound carries its elements' errors in proportion.", "The states at the Fermi level are averaged over about 0.1 eV.", "A label such as Y1 counts that element's sites, in the structure's order.", "The formation energy is relative to hcp Y (ferromagnetic in r²SCAN, unlike the real metal; the moments lower that metal by about 40 meV per Y atom), hcp Sc (ferromagnetic in r²SCAN, unlike the real metal; the moments lower that metal by about 40 meV per Sc atom) and fcc Au.", "Our list of phases has no other structure of this formula, so none was compared."], "structure": {"cell": {"a": 4.935, "b": 8.882, "c": 6.902}, "sites": [["Y", "2a", 0, 0.0726, 0], ["Y", "2a", 0, 0.3412, 0.3551], ["Y", "2b", 0.5, 0.1725, 0.6587], ["Sc", "2b", 0.5, 0.4243, 0.0187], ["Au", "2a", 0, 0.3448, 0.7737], ["Au", "2b", 0.5, 0.1582, 0.2423]], "relaxed_in": "r²SCAN", "before_relaxation": {"source": "a calculated one from the Alexandria database", "space_group": "Pmc2_1", "cell": {"a": 4.953, "b": 8.955, "c": 6.875}, "sites": [["Y", "2a", 0, 0.0682, 0], ["Y", "2a", 0, 0.3392, 0.3541], ["Y", "2b", 0.5, 0.1749, 0.664], ["Sc", "2b", 0.5, 0.4279, 0.0222], ["Au", "2a", 0, 0.3462, 0.7785], ["Au", "2b", 0.5, 0.1563, 0.2427]]}}, "values": {"formation_energy_eV_per_atom": -0.674, "energy_above_hull_meV_per_atom": 47, "cohesive_energy_eV_per_atom": 4.55, "band_gap_eV": 0.0, "states_at_fermi_level_per_eV_per_atom": 0.87, "unenhanced_sommerfeld_coefficient_mJ_per_K2_per_mol_of_atoms": 2.05, "density_g_per_cm3": 7.75, "volume_Å3_per_atom": 25.21, "magnetic_order": "none", "formation_energy_with_spin_orbit_eV_per_atom": -0.711, "band_gap_with_spin_orbit_eV": 0.0, "states_at_fermi_level_with_spin_orbit_per_eV_per_atom": 0.79, "dimensions_of_bonding": 3, "is_polar": true, "nearest_neighbours_Å": {"Sc–Au": 2.82, "Y–Au": 2.85}, "neighbours": {"Y1": "5 Au (1 at 2.88, 2 at 3.08 and 2 at 3.67 Å) and 7 Y at 3.42 to 3.68 Å", "Y2": "4 Au (1 at 2.85, 1 at 2.89 and 2 at 3.06 Å), 3 Y (1 at 3.42 and 2 at 3.57 Å) and 4 Sc (2 at 3.42 and 2 at 3.47 Å)", "Y3": "4 Au (1 at 2.88, 1 at 2.99 and 2 at 3.01 Å), 2 Sc at 3.34 and 3.71 Å and 6 Y (2 at 3.47, 2 at 3.52 and 2 at 3.57 Å)", "Sc": "5 Au (1 at 2.82, 2 at 3.07 and 2 at 3.66 Å), 6 Y at 3.34 to 3.71 Å and 2 Sc at 3.70 Å", "Au1": "5 Y at 2.85 to 3.01 Å and 4 Sc (2 at 3.07 and 2 at 3.66 Å)", "Au2": "1 Sc at 2.82 Å and 8 Y (6 at 2.88 to 3.08 and 2 at 3.67 Å)"}, "lowest_mixture_of_other_formulas": [{"formula": "Y2Au", "space_group": "Pnma", "share_of_atoms": 0.5, "formation_energy_eV_per_atom": -0.709, "structure_is_from": "the Materials Project"}, {"formula": "YScAu", "space_group": "Pnma", "share_of_atoms": 0.5, "formation_energy_eV_per_atom": -0.734, "structure_is_by_analogy": true}], "energy_above_that_mixture_meV_per_atom": 47}, "notes_on_the_results": {"notes": ["No lower state came from starting with parallel or opposed spins."]}, "run_times": {"relaxation_and_ground_state": ["The learned potential PET-MAD, first guess at the structure, which DFT may not use (12 atoms): 15 s on 4 vCPUs (AMD EPYC).", "Our DFT code, r²SCAN single point, 13 runs (12 atoms): from 15 s (120 k-points, light settings) to 57 s (280 k-points) on 4 vCPUs (AMD EPYC), summing to 8.5 min.", "Our DFT code, r²SCAN single point, 7 runs (spin-polarised, light settings): from 19 s (12 atoms, 120 k-points) to 37 s (24 atoms, 60 k-points) on 16 vCPUs (AMD EPYC), summing to 3.3 min.", "Our DFT code, r²SCAN relaxation (12 atoms, 120 k-points, 5 steps): 19 s on 16 vCPUs (AMD EPYC).", "Our DFT code, r²SCAN single point with band energies (12 atoms, 144 k-points, bands at 162 k-points): 26 s on 16 vCPUs (AMD EPYC).", "Our DFT code, r²SCAN single point with density of states (12 atoms, 90 k-points, 720-point k-mesh for the density of states): 13 s on 16 vCPUs (AMD EPYC).", "Our DFT code, r²SCAN+SOC single point with density of states (12 atoms, 90 k-points, 720-point k-mesh for the density of states): 87 s on 16 vCPUs (AMD EPYC).", "Together these used 2.1 vCPU-hours."]}}